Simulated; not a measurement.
{"formula": "Fe2Sb", "space_group": "I4/mmm", "property": "Mössbauer parameters", "of": {"nucleus": "121Sb"}, "method": {"name": "r²SCAN", "program": "dft", "known_error": "In our tests its isomer shifts missed 16 measured ones by 0.5 mm/s on average, and its quadrupole couplings missed 83 measured ones of various elements, three of them Sb's, by 10% in the median."}, "notes": ["The parameters are for atoms at rest. Velocities are for the γ ray of 37.13 keV. The coupling is eQVzz, for the ground level's tabulated quadrupole moment Q of −543 mb (Stone, IAEA, INDC(NDS)-0833, 2021).", "The hyperfine field rests on the calculated magnetic order, leaves out its orbital and dipolar parts, and isn't given as a value. At Sb in Pd₂MnSb it was 15% too large (Phys. Rev. C 13, OSTI 7362589).", "The isomer shift is against InSb, from the density at the nucleus by a straight line that is fitted to the measured shifts of 16 sites. In our tests that line put InSb itself at +0.47 mm/s, and not at zero. How well it ranks similar crystals hasn't been tested.", "Spin–orbit coupling is left out, which can move the gradients at and beside Sb. In our tests it moved some heavy elements' by next to nothing, and Bi's in Bi₂Se₃ by over half.", "The gradients are those of the magnetic state, whose order, uneven filling of the orbitals or slight distortion can give a site a gradient or an asymmetry that the structure's symmetry forbids.", "The remaining notes are on the crystal's structure and ground state.", "r²SCAN puts the magnetic metals Cr, Fe and Co too low in energy beside many of their compounds, so one that has been made can seem unstable, most of all where that element is among its competing phases.", "r²SCAN can give a metal moments that are too large, or that the real one lacks, and can choose the wrong order."], "caution": "The crystal's structure or ground state is in some doubt; see the notes after the results.", "structure": {"cell": {"a": 4.033, "c": 12.096}, "sites": [["Fe", "4c", 0, 0.5, 0], ["Fe", "4e", 0, 0, 0.1191], ["Sb", "4e", 0, 0, 0.3482]], "relaxed_in": "r²SCAN", "starting_structure": "a calculated one from the Alexandria database"}, "values": {"sites": {"Sb": {"isomer_shift_mm_per_s": 0.73, "quadrupole_coupling_mm_per_s": 4.28, "Vzz_1e21_V_per_m2": -9.75, "asymmetry": 0, "Vzz_axis": "along c (towards a neighbouring Fe)", "contact_hyperfine_field_T": null}}}, "ground_state": {"method": "r²SCAN", "program": "dft", "energy_above_hull_meV_per_atom": 31, "magnetic_order": "antiferromagnetic", "kind_of_order_is_decided_in_this_method": false}, "notes_on_the_results": {"notes": ["At Sb the calculation gives a contact hyperfine field of size 39.4 T.", "By Löwdin's projections, Sb's valence shell holds 1.73 s and 3.84 p electrons, of which the p orbital along the axis of Vzz holds 1.33 electrons, and the two across it 1.26 each on average. These counts move charge from anions to cations, so they compare only between sites with like neighbours, and to about 0.03 electron. In our tests an imbalance of under 0.2 electron followed the gradient poorly. In a few test crystals an s electron was worth about −19 mm/s of shift, and a p electron +1.", "The remaining notes are on the crystal's structure and ground state.", "The magnetic order is undecided, since the lowest states are too close to rank with confidence."]}, "run_times": {"this_property": ["r²SCAN single point with electric field gradients, 2 runs (12 atoms, spin-polarised): 22 s (432 k-points) and 58 s (968 k-points) on 16 vCPUs (Intel Xeon).", "r²SCAN single point (12 atoms, 432 k-points, spin-polarised): 24 s on 16 vCPUs (Intel Xeon).", "Together these used 28 vCPU-minutes."]}}